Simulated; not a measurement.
{"formula": "Sr2PtAu", "space_group": "P2_1/m", "property": "electric field gradients and quadrupole couplings", "method": {"name": "r²SCAN", "program": "dft", "known_error": "These runs use's own PAW data, which differ from the ground state's."}, "notes": ["The gradients are for atoms at rest. Vzz is the tensor's principal value of largest size. A coupling is the size of eQVzz/h, for the isotope's tabulated quadrupole moment Q (Stone, IAEA, INDC(NDS)-0833, 2021). A site's number counts its element's sites in the structure's order.", "Spin–orbit coupling is left out, which can move the gradients at and beside Pt and Au. In our tests it moved some heavy elements' by next to nothing, and Bi's in Bi₂Se₃ by over half.", "We haven't compared a gradient at Pt with measurement, so the known error doesn't cover it."], "caution": "Some of these results are doubtful; see the notes after them.", "structure": {"cell": {"a": 6.099, "b": 4.587, "c": 8.485, "beta": 110.61}, "sites": [["Sr", "2e", 0.216, 0.25, 0.4351], ["Sr", "2e", 0.2272, 0.25, 0.9252], ["Pt", "2e", 0.6463, 0.25, 0.2871], ["Au", "2e", 0.6567, 0.25, 0.7879]], "relaxed_in": "r²SCAN", "starting_structure": "a calculated one from the Alexandria database"}, "values": {"sites": {"Sr1": {"Vzz_1e21_V_per_m2": -0.87, "asymmetry": 0.69, "isotope": "87Sr", "quadrupole_coupling_size_MHz": 6.44, "highest_NQR_line_MHz": 1.03}, "Sr2": {"Vzz_1e21_V_per_m2": -1.68, "asymmetry": 0.52, "isotope": "87Sr", "quadrupole_coupling_size_MHz": 12.4, "highest_NQR_line_MHz": 2.02}, "Pt": {"Vzz_1e21_V_per_m2": 11.7, "asymmetry": 0.38}, "Au": {"Vzz_1e21_V_per_m2": 18.3, "asymmetry": 0.58, "Vzz_axis": "along c", "isotope": "197Au", "quadrupole_coupling_size_MHz": 242, "highest_NQR_line_MHz": 128}}}, "ground_state": {"method": "r²SCAN", "program": "dft", "energy_above_hull_meV_per_atom": 0, "magnetic_order": "none"}, "notes_on_the_results": {"notes": ["By Löwdin's projections in the DFT code, Au's d orbitals hold 9.70 electrons, and dxy + dx²−y² − (dxz + dyz)/2 − dz² is −0.01, with z along the axis of Vzz. These counts move charge from anions to cations, so they compare only between sites with like neighbours, and to about 0.03 electron. A positive imbalance makes Vzz more positive, but uneven p orbitals, which aren't counted, often outweigh it.", "The gradient at Pt is what is left of large parts that cancel.", "The gradient at Au is less sure than the known error says. Those of linear gold(I) were 11 to 38% too small, and those of square-planar gold(III) up to 1.9 mm/s off, most of all where the measured one is near zero.", "At Sr1, Sr2 and Pt, a coarser mesh of k-points may change the gradient by up to a quarter, or by 0.04 × 10²¹ V/m² where it is small."]}, "run_times": {"this_property": ["r²SCAN single point with electric field gradients (8 atoms, 1,800 k-points): 78 s on 16 vCPUs (Intel Xeon).", "r²SCAN single point with electric field gradients on a coarser k-mesh as a check (8 atoms, 880 k-points): 71 s on 4 vCPUs (Intel Xeon).", "r²SCAN single point (8 atoms, 384 k-points): 12 s on 16 vCPUs (AMD EPYC).", "Together these used 29 vCPU-minutes."]}}